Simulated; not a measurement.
{"material": "amorphous Si₃₉Ca₃₇B₂₄ oxide", "nominal_atomic_percent": {"B": 9.56, "Ca": 14.74, "O": 60.16, "Si": 15.54}, "how_its_cells_were_made": "The learned potential PET-MAD-S 1.6 cooled 6 melts of about 103 atoms (starting temperature 3700 to 4100 K) at 100 to 110 K/ps, with its pressure corrected to DFT's, to 45% of their starting temperature, and then to 300 K in a few ps. VASP, in r²SCAN+rVV10 without spin, then relaxed each glass's atoms and volume at 0 K. Springs kept the hot anions from pairing. So fast a quench leaves more disorder than a real glass has, and the composition may really crystallise or unmix.", "cell": "Number 1 of 6. One cell's values scatter about the glass's.", "atoms_in_the_cell": {"B": 10, "Ca": 15, "O": 62, "Si": 16}, "structure": {"method": "A learned potential's quench, last relaxed in r²SCAN+rVV10 by our DFT code.", "cubic_cell_side_angstrom": 11.037, "positions_angstrom": {"B": [[10.17, 10.16, 2.13], [5.68, 7.42, 8.4], [9.34, 6.66, 8.37], [10.04, 4.11, 1.4], [4.29, 2.38, 5.11], [2.61, 4.49, 8.17], [8.7, 0.17, 7.5], [1.16, 6.89, 0.8], [4.0, 8.96, 1.37], [1.37, 7.94, 4.69]], "Ca": [[4.56, 7.77, 4.43], [3.86, 2.69, 10.02], [5.81, 4.8, 7.03], [7.64, 5.6, 10.8], [0.03, 5.54, 6.12], [2.63, 10.85, 3.63], [0.19, 4.82, 9.98], [10.2, 7.09, 2.55], [9.13, 2.66, 6.79], [5.76, 10.99, 6.17], [0.07, 1.6, 2.42], [3.99, 6.25, 10.27], [9.84, 8.69, 10.4], [9.89, 1.38, 10.37], [10.53, 10.06, 4.99]], "O": [[5.61, 5.49, 0.87], [9.05, 8.08, 8.21], [1.79, 6.35, 10.8], [1.5, 4.5, 4.21], [6.09, 6.32, 9.02], [7.17, 3.37, 7.93], [9.43, 0.93, 3.94], [3.23, 3.13, 5.62], [7.31, 4.15, 3.41], [6.27, 6.31, 5.34], [9.42, 4.1, 5.25], [5.41, 3.19, 4.86], [8.67, 6.14, 3.93], [9.85, 10.77, 0.97], [2.02, 0.39, 10.0], [1.69, 9.2, 4.94], [9.63, 5.31, 0.97], [9.29, 5.85, 7.33], [1.37, 0.83, 7.58], [0.24, 10.31, 2.86], [4.62, 10.55, 8.36], [5.03, 8.34, 0.61], [9.17, 9.23, 2.77], [6.47, 10.01, 10.18], [7.44, 1.46, 5.75], [5.1, 3.22, 2.26], [3.92, 4.71, 8.43], [9.77, 0.31, 6.76], [1.46, 1.76, 4.12], [8.3, 8.11, 5.67], [2.96, 9.44, 0.57], [6.92, 1.61, 3.17], [4.26, 1.07, 4.92], [0.27, 7.89, 0.83], [6.91, 7.99, 3.49], [3.74, 5.39, 2.85], [4.35, 7.91, 8.55], [10.69, 3.16, 0.67], [7.3, 10.4, 4.28], [2.24, 9.46, 8.16], [6.8, 9.92, 1.71], [0.1, 7.43, 4.69], [4.24, 9.21, 6.2], [1.59, 5.29, 7.86], [2.3, 0.85, 1.56], [10.72, 2.74, 8.65], [4.35, 0.47, 10.92], [0.73, 3.08, 6.3], [2.28, 3.09, 8.47], [2.42, 6.96, 4.4], [3.44, 4.17, 0.45], [7.98, 2.83, 10.44], [10.87, 10.32, 9.21], [9.87, 3.84, 2.78], [4.01, 9.09, 2.69], [7.72, 7.92, 0.19], [8.36, 1.08, 8.54], [6.43, 8.12, 7.5], [5.88, 1.52, 9.27], [1.27, 6.18, 2.13], [7.76, 10.18, 7.33], [9.65, 6.37, 9.64]], "Si": [[1.73, 3.04, 4.99], [2.79, 0.0, 0.35], [1.28, 10.68, 8.72], [7.53, 7.02, 4.7], [7.93, 8.57, 7.18], [3.79, 9.24, 7.73], [7.9, 0.94, 4.31], [0.97, 2.38, 7.78], [7.35, 2.3, 9.1], [2.23, 5.7, 3.34], [6.18, 3.01, 3.42], [5.36, 0.04, 9.72], [4.5, 4.58, 1.57], [8.82, 4.47, 3.86], [7.55, 9.42, 3.02], [6.54, 8.95, 0.41]]}}, "density": {"method": "The volume that VASP's r²SCAN+rVV10 gave after the learned potential's quench.", "known_error": "It was 4% from the measured density (root mean square) in 45 oxide glasses and dense films.", "g_per_cm3": 2.66}, "thermal_conductivity": {"method": "Calculated by the harmonic theory of Allen and Feldman, in r²SCAN+rVV10 without spin, by our plane-wave PAW DFT code. That relaxed the cell's atoms again at its volume, to 0.003 eV/Å, and found its force constants by perturbation theory, at 500 eV and Γ. They were interpolated to 4×4×4 wavevectors, with the long-ranged forces of the Born charges. A mode's diffusivity sums its couplings to the others by the heat flux, and we gave that sum's delta function a Gaussian's standard deviation of 1.3 meV, which is four spacings of the lower half of the modes. The modes have Bose–Einstein statistics, and the structure is frozen at every temperature. Anharmonicity, the long free paths of sound waves, any electrons' heat and a film's interfaces are left out.", "known_error": "It usually reads low, and it failed its check on films. For about 55 bulk oxide glasses at room temperature, it gave a median 0.8 of the measured value, and 0.65 to 1.1 for eight in ten. About a quarter of those were measured as diffusivities, which we multiplied by our own heat capacities. For 19 oxide and nitride films the median was 0.8 too, but that range was 0.5 to 1.6, and it predicted the changes between one laboratory's films no better than assuming none. In–Zn and In–Ga–Zn oxides read 0.45 to 0.75, and no oxide of Hf or Zr could be checked. Other temperatures are nearly unchecked, and the cold values can be much lower still, as Si₃N₄'s was at 100 K.", "cautions": ["Some of these results are doubtful; see the notes after them."], "at_300_k_w_per_m_k": 0.742, "along_x_y_and_z_at_300_k_w_per_m_k": [0.74, 0.756, 0.731], "by_temperature_w_per_m_k": {"100 K": 0.431, "150 K": 0.567, "200 K": 0.649, "250 K": 0.703, "300 K": 0.742, "400 K": 0.794, "500 K": 0.827, "600 K": 0.848}, "notes_on_the_results": {"cautions": ["In this cell, some interpolated modes away from Γ are imaginary, and are left out."]}}, "dielectric_response": {"method": "Perturbation theory in r²SCAN+rVV10 by our DFT code, on a shifted 2×2×2 mesh, with the ions' part from the harmonic modes at Γ. One soft mode can dominate that part in a cell.", "known_error": "These weren't themselves checked against measurements. In 356 oxide cells both constants were a median 2% above those of a method in VASP, whose static constant erred by about 25% against measured oxides. That one was 1.6 to 1.8 times too high for five of nine films with much La or Zr, and only 0.4 to 0.6 of the four highest measured constants, those of Nb₂O₅, SrTa₂O₆, LaLuO₃ and a bismuth borate.", "electronic_dielectric_constant": 2.59, "static_dielectric_constant": 8.0, "mean_born_charges_e": {"B": 2.06, "Ca": 2.36, "O": -1.72, "Si": 3.15}}, "run_times": ["r²SCAN+rVV10 relaxation, perturbation theory with a field and Allen–Feldman sums in our DFT code (103 atoms): 469 s on 16 vCPUs (AMD EPYC)."]}